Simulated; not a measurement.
{"formula": "Mg13Al14", "space_group": "Im-3m", "property": "optical response and colour of a metal", "method": {"name": "r²SCAN", "program": "dft", "known_error": "In our tests on 21 metals, its reflectance near 633 nm missed the measured one by 4 percentage points in the median, but by 19 to 28 in copper, TiN and AuAl₂, and in an earlier test by 38 in VN."}, "notes": ["The spectrum is that of independent particles, without local fields or spin–orbit coupling. The free electrons' damping isn't calculated, but taken as 0.1 eV. The transitions between bands are smeared by 0.1 eV, and their lifetimes, which would smooth peaks and dips, are left out.", "A reflectance is a flat surface's at normal incidence, and the colour is that of its mirror reflection in daylight. They and ε are means over polarisations. The film is free-standing and has that mean ε, and the sunlight is AM1.5G. The sphere is far smaller than the wavelength, and a value for a range is a mean over photon energy.", "The lowest plasmon is taken as the first energy at which ε₁ rises through zero with an ε₂ under 2, or under 5 if that zero is sharp. The strongest peak of energy loss can lie far higher. Over 8 eV ε₁ often grazes zero, so the plasmon can be many eV wide, and another zero could have counted. Its energy hasn't been tested against measurement.", "The remaining notes are on the crystal's structure and ground state.", "A real form can lie above another if it is made at high pressure or temperature. DFT can also misrank two forms, as r²SCAN puts rutile above anatase, and hcp Co above bcc."], "caution": "The crystal's structure or ground state is in some doubt; see the notes after the results.", "values": {"unscreened_plasma_energy_of_free_electrons_eV": 7.11, "lowest_plasmon_eV": 13.55, "interband_onset_eV": null, "reflectance_percent": {"450 nm": 90, "550 nm": 89, "633 nm": 89, "650 nm": 89}, "permittivity_at_633_nm": {"ε1": -42, "ε2": 17}, "interband_ε2": {"0.5 eV": 177, "0.75 eV": 85, "1 eV": 58, "1.25 eV": 41, "1.5 eV": 35, "2 eV": 15, "3 eV": 4.7, "5 eV": 1.0}, "plasmonic_quality_−ε1/ε2_at_633_nm": 2.5, "colour_CIELAB": {"L*": 96, "a*": 0, "b*": 0, "C*": 0}, "sunlight_absorbed_by_an_opaque_piece_percent": 10, "daylight_through_a_10_nm_film_percent": 14, "absorption_of_a_small_sphere_in_water_um2_per_um3": {"400 to 700 nm": 3.8, "700 to 1350 nm": 1.1}, "mean_interband_ε2_from_800_to_2500_nm": 68}, "structure": {"cell": {"a": 10.09}, "sites": [["Mg", "2a", 0, 0, 0], ["Mg", "24h", 0, 0.3425, 0.3425], ["Al", "12e", 0.3037, 0, 0], ["Al", "16f", 0.1709, 0.1709, 0.1709]], "relaxed_in": "r²SCAN", "starting_structure": "a calculated one from the Materials Project"}, "ground_state": {"method": "r²SCAN", "program": "dft", "energy_above_hull_meV_per_atom": 101, "magnetic_order": "none"}, "notes_on_the_results": {"notes": ["With the transitions between bands, the lowest plasmon lies at 13.55 eV, where the mean ε₁ rises through zero and ε₂, with the free electrons' part, is 0.05.", "The mean ε₂ of the transitions between bands is already over 1 at 0.3 eV, the lowest energy that is looked at, so no onset is given. A clear window, in which it stays under 1 just above the plasmon, is looked for only where the plasmon lies under 5 eV.", "The absorption of a small sphere of it in water has no strong, clear peak between 0.5 and 5 eV, but rises to 62 μm² per μm³ by 5 eV. The sphere's plasmon needs ε₁ near −3.5 and a small ε₂.", "The remaining notes are on the crystal's structure and ground state.", "Another structure of this formula, one built by analogy with a form of Ca₁₃Al₁₄, in space group C2/m, lies 46 meV per atom below the crystal."]}, "run_times": {"this_property": ["r²SCAN single point with independent-particle optics (27 atoms, 5×5×5 k-mesh, 148 empty bands): 15 min on 4 vCPUs (AMD EPYC)."]}}